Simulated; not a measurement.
{"formula": "Ba6Se5S", "space_group": "C2/m", "property": "band gap under pressure", "method": {"name": "r²SCAN+rVV10, from cells of slightly less and more volume with the shape and atoms relaxed, at 0 K", "program": "dft", "known_error": "In our tests of r²SCAN on nine mostly stiff crystals without moments, the gap's dE/d ln V was on average 1.0 eV from the measured one and its dE/dP 7 meV per GPa, though a soft crystal's error per GPa can be many times that."}, "notes": ["The remaining notes are on the crystal's structure and ground state.", "The gap in r²SCAN+rVV10 is typically 20 to 30% too narrow, by our tests."], "values": {"gap_slope_with_pressure_meV_per_GPa": -38.0, "gap_slope_with_log_volume_eV": 1.58, "least_direct_gap_slope_with_log_volume_eV": 2.03, "hydrostatic_bulk_modulus_GPa": 41.6}, "structure": {"cell": {"a": 8.05, "b": 13.943, "c": 8.049, "beta": 109.48}, "sites": [["Ba", "4i", 0.2544, 0, 0.7467], ["Ba", "8j", 0.2465, 0.336, 0.7475], ["Se", "2a", 0, 0, 0], ["Se", "4g", 0, 0.3323, 0], ["Se", "4h", 0, 0.1666, 0.5], ["S", "2d", 0, 0.5, 0.5]], "relaxed_in": "r²SCAN+rVV10", "starting_structure": "a calculated one from the Alexandria database"}, "ground_state": {"method": "r²SCAN+rVV10", "program": "dft", "energy_above_hull_meV_per_atom": 3, "band_gap_eV": 2.32, "magnetic_order": "none"}, "notes_on_the_results": {"notes": ["With 2% less and more volume (steps of 0.02 in ln V), and the shape and atoms relaxed, the pressure changes by +0.87 and −0.79 GPa, which is a bulk modulus of 41.6 GPa. Each 1% of volume changes a by 0.33%, b by 0.34% and c by 0.33%, and the angles too.", "The r²SCAN+rVV10 gap changes by −33 meV when squeezed and by +30 meV when stretched, so dE/d ln V is 1.58 eV and dE/dP is −38.0 meV per GPa.", "The least direct gap changes by −42 meV when squeezed and by +39 meV when stretched, so its dE/d ln V is 2.03 eV and its dE/dP is −48.8 meV per GPa."]}, "run_times": {"this_property": ["r²SCAN+rVV10 relaxation in a fixed cell, 7 runs (12 atoms, 96 k-points): from 11 s (1 step) to 19 s (2 steps) on 16 vCPUs (AMD EPYC), summing to 1.9 min.", "r²SCAN+rVV10 single point with band energies, 3 runs (12 atoms, 3×3×3 k-mesh): from 9 s to 14 s (both of those: bands at 48 k-points) on 16 vCPUs (AMD EPYC), summing to 33 s.", "Together these used 38 vCPU-minutes."]}}